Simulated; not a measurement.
{"formula": "C2H6Cd3I6N2O2", "space_group": "Pnnm", "property": "relaxed structure and formation energy", "method": {"name": "r²SCAN+rVV10", "program": "dft", "known_error": "On molecular and organic crystals with hydrogen in our tests, none with a Hubbard U, it put 14 formation energies 0.1 eV per atom below their measured enthalpies, and made volumes 5% too small, on average. Its competing phases and elements may have used any of our builds. Put on one zero, their energies agreed within 0.13 meV per atom in nine of ten, but about one magnetic run in fifty ended in another state."}, "notes": ["The values with spin–orbit coupling rest on a further run, with no atom moved. All the others leave it out.", "The hull is built from a list of measured and predicted phases of these elements, in the same method. Most of those were relaxed by a learned potential and then loosely by DFT, which in a few left the potential's cell as it was.", "The formation energy leaves out zero-point energy, which matters with so much hydrogen, and in our tests those of compounds rich in N–H bonds lay 0.06 to 0.19 eV per atom below their measured enthalpies.", "An organic compound can lie far above the hull and still keep, since its bonds change only over high barriers.", "The groups are judged by their atoms' distances, and leave out bonds to metals.", "A label such as Cd1 counts that element's sites, in the structure's order.", "The formation energy is relative to hcp Cd, graphite, O₂ molecules, N₂ molecules, H₂ molecules and solid I₂.", "The gap in r²SCAN+rVV10 is typically 20 to 30% too narrow, by our tests.", "With spin–orbit coupling a gap in r²SCAN+rVV10 is usually too narrow, so it needn't be nearer the real one than the gap without."], "caution": "Some of these results are doubtful; see the notes after them.", "structure": {"cell": {"a": 13.899, "b": 15.538, "c": 4.215}, "sites": [["Cd", "2a", 0, 0, 0], ["Cd", "4g", 0.2627, 0.3903, 0], ["C", "4g", 0.0355, 0.3703, 0], ["O", "4g", 0.1006, 0.4259, 0], ["N", "4g", 0.0568, 0.6105, 0], ["H", "4g", 0.053, 0.3014, 0], ["H", "4g", 0.0783, 0.5476, 0], ["H", "4g", 0.1071, 0.6578, 0], ["I", "4g", 0.2146, 0.0281, 0], ["I", "4g", 0.2668, 0.7631, 0], ["I", "4g", 0.4768, 0.3652, 0]], "relaxed_in": "r²SCAN+rVV10", "before_relaxation": {"source": "a calculated one from the Materials Project", "space_group": "Pnn2", "cell": {"a": 14.198, "b": 16.601, "c": 4.313}, "sites": [["Cd", "2a", 0, 0, 0], ["Cd", "4c", 0.2371, 0.1115, 0.4773], ["C", "4c", 0.0344, 0.6307, 0.89], ["O", "4c", 0.0985, 0.5784, 0.9082], ["N", "4c", 0.0567, 0.3869, 0.9032], ["H", "4c", 0.0515, 0.6952, 0.8588], ["H", "4c", 0.0778, 0.4457, 0.9227], ["H", "4c", 0.1066, 0.3427, 0.8999], ["I", "4c", 0.0229, 0.1257, 0.4998], ["I", "4c", 0.2128, 0.982, 0.99], ["I", "4c", 0.239, 0.7318, 0.4628]]}}, "values": {"formation_energy_eV_per_atom": -0.631, "energy_above_hull_meV_per_atom": 62, "cohesive_energy_eV_per_atom": 3.37, "band_gap_eV": 2.77, "gap_is_direct": false, "least_direct_gap_eV": 2.91, "density_g_per_cm3": 4.34, "volume_Å3_per_atom": 21.67, "magnetic_order": "none", "formation_energy_with_spin_orbit_eV_per_atom": -0.624, "band_gap_with_spin_orbit_eV": 2.63, "least_direct_gap_with_spin_orbit_eV": 2.77, "covalent_groups_of_non_metals_per_formula_unit": {"CH3NO": 2}, "dimensions_of_bonding": 1, "is_polar": false, "nearest_neighbours_Å": {"N–H": 1.01, "C–H": 1.1, "C–O": 1.25, "Cd–O": 2.32, "H–I": 2.76, "Cd–I": 2.92}, "neighbours": {"Cd1": "6 I (4 at 2.99 and 2 at 3.01 Å) [CdI₆ octahedron]", "Cd2": "1 O at 2.32 Å and 5 I (2 at 2.92, 1 at 3.00 and 2 at 3.02 Å) [CdOI₅ octahedron, angles 86 to 93°]", "C": "1 H at 1.10 Å, 1 O at 1.25 Å and 1 N at 1.32 Å (O–C–N 123°)", "O": "1 C at 1.25 Å and 1 Cd at 2.32 Å (C–O–Cd 123°)", "N": "2 H at 1.01 and 1.02 Å (119° apart) and 1 C at 1.32 Å", "H1": "1 C at 1.10 Å", "H2": "1 N at 1.02 Å, facing 1 O at 1.92 Å (N–H···O 172°)", "H3": "1 N at 1.01 Å, facing 1 I at 2.76 Å (N–H···I 170°)", "I1": "3 Cd (1 at 3.01 and 2 at 3.02 Å)", "I2": "1 H at 2.76 Å (bonded to another atom) and 2 Cd at 2.92 Å (Cd–I–Cd 92°)", "I3": "3 Cd (2 at 2.99 and 1 at 3.00 Å)"}, "shortest_distances_of_other_pairs_Å": {"Cd–C": 3.17}, "lowest_mixture_of_other_formulas": [{"formula": "NH4I", "space_group": "P4/nmm", "share_of_atoms": 0.381, "formation_energy_eV_per_atom": -0.499, "structure_is_from": "the Materials Project"}, {"formula": "CdI2", "space_group": "P6_3mc", "share_of_atoms": 0.318, "formation_energy_eV_per_atom": -0.71, "structure_is_from": "the Materials Project"}, {"formula": "CdCO3", "space_group": "R-3c", "share_of_atoms": 0.159, "formation_energy_eV_per_atom": -1.547, "structure_is_from": "the Materials Project"}, {"formula": "C", "share_of_atoms": 0.064}, {"formula": "Cd(NH3)2I2", "space_group": "C2/m", "share_of_atoms": 0.058, "formation_energy_eV_per_atom": -0.53, "structure_is_by_analogy": true}, {"formula": "N2", "space_group": "P4_2/mnm", "share_of_atoms": 0.021, "formation_energy_eV_per_atom": -0.047, "structure_is_from": "the Materials Project"}], "energy_above_that_mixture_meV_per_atom": 62}, "notes_on_the_results": {"notes": ["DFT reaches this structure both by itself and after a learned potential has taken the relaxation's first steps. No distortion of lower symmetry was looked for, except any that an order of spins or orbitals brings, so the crystal may be unstable against one.", "The crystal's relaxation began in space group Pnn2 with 42 atoms in the primitive cell, and ended within 0.03 Å of the higher symmetry of space group Pnnm.", "Through its 6 I, Cd1 shares edges with 6 Cd. Through its 1 O and 5 I, Cd2 shares edges with 4 Cd. That count leaves out C and N.", "The strongest bonds, judged by their lengths, form chains, and the shortest contact between those is O–H at 1.92 Å. Between atoms other than H it is O–N at 2.93 Å.", "No other structure of this formula was found to lie lower.", "No moments survive from a start with parallel spins.", "The band gap is indirect, from Γ to the zone-boundary point k = (0, 0.5, 0.5). The least direct gap lies at Γ. Here k is in the reciprocal axes of the conventional cell.", "Its band edges weren't searched for again with spin–orbit coupling, so its gap with that may be too wide."]}, "run_times": {"relaxation_and_ground_state": ["The learned potential PET-MAD, first guess at the structure, which DFT may not use (42 atoms): 21 s on 4 vCPUs (AMD EPYC).", "r²SCAN+rVV10 single point, 2 runs (42 atoms, 12 k-points, spin-polarised): 29 to 31 s each on 16 vCPUs (AMD EPYC).", "r²SCAN+rVV10 single point (42 atoms, 8 k-points): 36 s on 4 vCPUs (AMD EPYC).", "r²SCAN+rVV10 relaxation, 6 runs (42 atoms): from 13 s (8 k-points, 2 steps) to 47 s (60 k-points, 2 steps) on 16 vCPUs (AMD EPYC), summing to 2.9 min.", "r²SCAN+rVV10 single point with band energies, 3 runs (42 atoms, 12 k-points): from 30 s (bands at 10 k-points) to 42 s (bands at 30 k-points) on 16 vCPUs (AMD EPYC), summing to 1.9 min.", "r²SCAN+rVV10+SOC single point with band energies (42 atoms, 8 k-points, bands at 9 k-points): 81 s on 16 vCPUs (AMD EPYC).", "Together these used 2.0 vCPU-hours."]}}